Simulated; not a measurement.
{"formula": "Ba6SbSe2I3", "space_group": "C2/m", "property": "relaxed structure and formation energy", "method": {"name": "r²SCAN+rVV10", "program": "dft"}, "notes": ["A learned potential took the relaxation's first steps, and DFT finished it. No distortion of lower symmetry was looked for, except any that an order of spins or orbitals brings, so the crystal may be unstable against one.", "The values with spin–orbit coupling rest on a further run, with no atom moved. All the others leave it out.", "The hull is built from a list of measured and predicted phases of these elements, in the same method. Most of those were relaxed by a learned potential and then loosely by DFT, which in a few left the potential's cell as it was.", "The states at the Fermi level are averaged over about 0.1 eV.", "A label such as Ba1 counts that element's sites, in the structure's order.", "Our list of phases has no other structure of this formula, so none was compared."], "structure": {"cell": {"a": 8.338, "b": 14.45, "c": 8.53, "beta": 109.02}, "sites": [["Ba", "4i", 0.2685, 0, 0.7812], ["Ba", "8j", 0.2442, 0.1705, 0.2208], ["Sb", "2a", 0, 0, 0], ["Se", "4g", 0, 0.3329, 0], ["I", "2d", 0, 0.5, 0.5], ["I", "4h", 0, 0.1632, 0.5]], "relaxed_in": "r²SCAN+rVV10", "before_relaxation": {"source": "a calculated one from the Alexandria database", "space_group": "C2/m", "cell": {"a": 8.439, "b": 14.604, "c": 8.684, "beta": 108.9}, "sites": [["Ba", "4i", 0.2684, 0, 0.7834], ["Ba", "8j", 0.2428, 0.1703, 0.2175], ["Sb", "2a", 0, 0, 0], ["Se", "4g", 0, 0.3332, 0], ["I", "2d", 0, 0.5, 0.5], ["I", "4h", 0, 0.164, 0.5]]}}, "values": {"formation_energy_eV_per_atom": -1.909, "energy_above_hull_meV_per_atom": 0, "cohesive_energy_eV_per_atom": 4.07, "band_gap_eV": 0.0, "states_at_fermi_level_per_eV_per_atom": 0.37, "unenhanced_sommerfeld_coefficient_mJ_per_K2_per_mol_of_atoms": 0.88, "density_g_per_cm3": 5.07, "volume_Å3_per_atom": 40.48, "magnetic_order": "none", "formation_energy_with_spin_orbit_eV_per_atom": -1.903, "band_gap_with_spin_orbit_eV": 0.0, "states_at_fermi_level_with_spin_orbit_per_eV_per_atom": 0.37, "dimensions_of_bonding": 3, "is_polar": false, "nearest_neighbours_Å": {"Ba–Se": 3.27, "Ba–Sb": 3.35, "Ba–I": 3.54}, "neighbours": {"Ba1": "2 Se at 3.27 Å, 1 Sb at 3.35 Å and 3 I (1 at 3.54 and 2 at 3.58 Å)", "Ba2": "2 Se at 3.27 Å, 1 Sb at 3.36 Å and 3 I (1 at 3.56 and 2 at 3.60 Å)", "Sb": "6 Ba (2 at 3.35 and 4 at 3.36 Å) [octahedron, angles 85 to 95°]", "Se": "6 Ba at 3.27 Å", "I1": "6 Ba (2 at 3.54 and 4 at 3.60 Å)", "I2": "6 Ba (2 at 3.56, 2 at 3.58 and 2 at 3.60 Å)"}, "lowest_mixture_of_other_formulas": [{"formula": "Ba2SeI", "space_group": "R-3m", "share_of_atoms": 0.5, "formation_energy_eV_per_atom": -2.019, "structure_is_from": "Alexandria"}, {"formula": "Ba6Sb2SeI3", "space_group": "C2/m", "share_of_atoms": 0.5, "formation_energy_eV_per_atom": -1.795, "structure_is_from": "Alexandria"}], "energy_above_that_mixture_meV_per_atom": -2}, "notes_on_the_results": {"notes": ["Through its 2 Se and 3 I, each Ba shares edges with 8 Ba, and corners with 9 Ba (Ba–Se/I–Ba 86 to 180°). That count leaves out Sb.", "The formation energy is relative to bcc Ba, rhombohedral Sb, trigonal Se and solid I₂.", "No moments survive from a start with parallel spins."], "on_the_method": {"known_error": "On compounds with a large volume per atom in our tests, it missed measured formation enthalpies by 0.06 eV per atom and volumes by 1.7% on average. Its competing phases and elements may have used any of our builds. Put on one zero, their energies agreed within 0.13 meV per atom in nine of ten, but about one magnetic run in fifty ended in another state."}}, "run_times": {"relaxation_and_ground_state": ["The learned potential PET-MAD, first guess at the structure, which DFT may not use (12 atoms): 11 s on 4 vCPUs (AMD EPYC).", "r²SCAN+rVV10 single point (12 atoms, 3×3×3 k-mesh, spin-polarised): 32 s on 4 vCPUs (Intel Xeon).", "r²SCAN+rVV10 single point, 2 runs (12 atoms, 80 k-points, light settings): 11 s and 15 s (spin-polarised) on 16 vCPUs (Intel Xeon).", "r²SCAN+rVV10 relaxation, 2 runs (12 atoms): 13 s (192 k-points, 2 steps) and 36 s (100 k-points, 6 steps) on 16 vCPUs.", "r²SCAN+rVV10 single point with band energies (12 atoms, 96 k-points, bands at 150 k-points): 53 s on 16 vCPUs (Intel Xeon).", "r²SCAN+rVV10 single point with density of states (12 atoms, 36 k-points, 288-point k-mesh for the density of states): 22 s on 16 vCPUs (Intel Xeon).", "r²SCAN+rVV10+SOC single point with density of states (12 atoms, 36 k-points, 288-point k-mesh for the density of states): 75 s on 16 vCPUs (Intel Xeon).", "Together these used 63 vCPU-minutes."]}}